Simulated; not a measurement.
{"formula": "Ca4Rh", "space_group": "Cmce", "property": "vacancy", "of": {"defect": "Rh vacancy", "charge": 0}, "method": {"name": "r²SCAN+rVV10 supercell, relaxed in a fixed cell", "program": "dft", "known_error": "In 25 pure metals the vacancy's energy was 0.3 eV from the measured one on average and up to 1.1 eV off; no alloy or metallic compound was checked, and of magnetic compounds only two oxides, whose O vacancies were 0.3 and 0.9 eV too high."}, "notes": ["It is in a supercell of 60 atoms that repeats every 13.1 Å.", "In the compound the chemical potential of Rh is at most its element's, and wherever it is lower, the vacancy costs less by as much."], "structure": {"cell": {"a": 7.911, "b": 13.605, "c": 6.525}, "sites": [["Ca", "8e", 0.25, 0.0803, 0.25], ["Ca", "8f", 0, 0.1639, 0.7625], ["Rh", "4a", 0, 0, 0]], "relaxed_in": "r²SCAN+rVV10", "starting_structure": "a calculated one from the Alexandria database"}, "values": {"formation_energy_with_its_atom_put_in_its_element_eV": 0.85, "the_same_with_no_atom_moved_eV": 0.88, "element_as": "fcc Rh (space group Fm-3m)", "change_of_net_moment_muB": 0.0}, "ground_state": {"method": "r²SCAN+rVV10", "program": "dft", "energy_above_hull_meV_per_atom": 37, "magnetic_order": "none"}, "notes_on_the_results": {"notes": ["Relaxing moves the nearest atoms: 6 Ca by 0.04 Å outwards.", "A learned potential (PET-OMat) gave DFT its first guess, and found no other low minimum by pushing the atoms around this vacancy."]}, "run_times": {"this_property": ["The learned potential PET-OMat, relaxations of a supercell with a vacancy (59 atoms, 1 defect position): 24 s on 16 vCPUs (AMD EPYC).", "r²SCAN+rVV10 relaxation in a fixed cell, 2 runs (8 k-points): 32 s (59 atoms, 4 steps) and 40 s (60 atoms, 3 steps) on 16 vCPUs.", "r²SCAN+rVV10 single point, 5 runs: from 12 s (10 atoms, 432 k-points) to 6.5 min (59 atoms, 8 k-points, spin-polarised) on 16 vCPUs, summing to 12 min.", "r²SCAN+rVV10 single point (10 atoms, 48 k-points): 16 s on 4 vCPUs (Intel Xeon).", "Together these used 3.6 vCPU-hours.", "Its runs, timed or not, include those on the perfect crystal, but not any shared ones behind its element's energy."]}}